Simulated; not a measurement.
{"material": "LaS on c-BN(001)", "family": "contacts to nitride semiconductors", "design": {"semiconductor": "c-BN", "face": "(001)", "contact": "LaS"}, "name": "LaS on c-BN(001)", "semiconductor": "c-BN", "semiconductor_face": "(001)", "contact": "LaS", "contact_structure": "relaxed from COD 1539531", "contact_space_group": "Fm-3m", "spin": "none, so any magnetic order is left out", "terminating_element": null, "segregated_element": null, "method": "Periodic cells of alternating semiconductor and contact, each with two interfaces and its own orientation of the contact, which takes the strain. The learned potential PET-MAD chose each cell's endings and arrangement. Our DFT code then relaxed all but the semiconductor's middle in r²SCAN (PAW, 480 eV). A barrier joins r²SCAN's Fermi level to the bulk's HSE06 band edges through the electrostatic potential in that middle, with spin–orbit coupling in the valence edge. It and the interface energy are means of the cell's two interfaces. The interface energy is against the bulk semiconductor and the strained contact, whose strain energy is the learned potential's, at the chemical potentials given, which are in the middle of any range that is left free, and against the pure element for any added atoms. That with no reservoir has each cell at the potentials that favour it least, of those that the two crystals allow. A relaxation has settled once its forces are under 0.12 eV/Å and the next step promises under 0.03 eV, or once they are under 0.35 eV/Å and two steps have gained under 0.03 eV.", "check_against_measurements": {"summary": "This method failed its comparison with measurements on such contacts. Against published electron barriers of 13 contacts on GaN and AlN, it was 1.16 eV off (root mean square), though studies of n-type and p-type layers differ by more than that among themselves. Within one study, the difference between two contacts was 1.00 eV off, which is worse than the 0.42 eV of predicting none. AlGaN₂, BN, most compounds and interface energies are unchecked. That comparison came before the search was made to favour stoichiometric faces, and a rerun of most of its cases was still worse than predicting none. The calculated gaps of GaN and AlN are 3.15 and 5.61 eV, against a measured 3.43 (Liu et al., MRS Proceedings) and 6.02 (Physical Review B 82, 075208, 2010). So these values are this method's, and aren't known to be a real contact's.", "properties": {}}, "notes": ["with one cell, the barrier is that of the arrangement found, and another search could give a different one", "every interface is clean and at 0 K; the search lets the outer 3 to 4 Å of each crystal mix, which for a reactive metal can take up most or all of the contact, as that may be only 11 Å thick", "the search is short and can miss the lowest arrangement, and the barriers have no image lowering or band bending", "the k-mesh is shifted to leave out the zone's centre, so states at a band's very edge aren't sampled; a negative barrier means that the Fermi level lies in the band, and its size is rough", "VASP supplied the band edges' small steps from the k-mesh to the true extrema, and the spin–orbit shift", "in choosing the cells, any more or less N than a stoichiometric face has was priced at whichever end of the semiconductor's range of chemical potentials favours it least"], "electron_barrier_eV": 2.77, "hole_barrier_eV": 3.01, "hse06_band_gap_eV": 5.78, "interface_energy_J_per_m2": 3.8, "interface_energy_with_no_reservoir_J_per_m2": 4.12, "values_are": "means over the cells", "cells_without_a_result": 0, "barrier_standard_error_eV": 0.27, "barrier_standard_error_is": "from the 0.27 eV by which such a contact's cells usually scatter", "chemical_potentials_against_the_elements_eV": {"B": -1.32, "N": -1.32, "La": -2.44, "S": -2.44}, "cells": [{"contact_face": "(100)", "contact_strains_percent": [-3.0, -3.0], "area_angstrom2": 32.6, "formula": "B45La10N46S10", "electron_barrier_eV": 2.77, "hole_barrier_eV": 3.01, "interface_energy_J_per_m2": 3.8, "k_mesh": [6, 6, 1], "largest_force_eV_per_angstrom": 0.271, "relaxation_settled": true, "thickest_mixed_layer_angstrom": 0.0, "contact_atoms": 20, "contact_atoms_over_3.6_angstrom_from_the_semiconductors": 12, "structure_from_the_learned_potential": {"lattice_angstrom": [[2.555, 5.11, 0.0], [-5.11, 2.555, 0.0], [2.52, 0.166, 33.442]], "species": ["S", "S", "La", "La", "S", "S", "La", "La", "N", "N", "N", "B", "B", "B", "B", "B", "N", "N", "N", "N", "N", "B", "B", "B", "B", "B", "N", "N", "N", "N", "N", "B", "B", "B", "B", "B", "N", "N", "N", "N", "N", "B", "B", "B", "B", "B", "N", "N", "N", "N", "N", "B", "B", "B", "B", "B", "N", "N", "N", "N", "N", "B", "B", "B", "B", "B", "N", "N", "N", "N", "N", "B", "B", "B", "B", "B", "N", "N", "N", "N", "N", "B", "B", "B", "B", "B", "N", "N", "N", "N", "N", "B", "B", "B", "B", "B", "N", "N", "N", "La", "La", "S", "S", "La", "La", "S", "S", "La", "La", "S", "S"], "cartesian_positions_angstrom": [[-1.161, 3.777, -13.672], [-2.455, 7.591, -13.654], [0.11, 6.33, -13.787], [-3.726, 5.034, -13.742], [-2.441, 1.276, -10.95], [-3.742, 4.978, -10.789], [-1.125, 3.841, -10.068], [-2.54, 7.536, -10.077], [-1.322, 5.299, -8.164], [1.285, 4.939, -8.146], [-1.257, 2.548, -8.089], [-0.015, 5.142, -7.364], [-2.248, 5.163, -7.123], [-2.279, 2.565, -7.102], [2.237, 5.062, -7.104], [-0.27, 2.544, -7.078], [-2.584, 3.861, -6.391], [0.022, 1.249, -6.364], [-2.561, 1.298, -6.329], [0.001, 3.814, -6.324], [-2.554, 6.388, -6.302], [-3.832, 3.829, -5.42], [-1.26, 6.408, -5.378], [1.255, 3.812, -5.384], [-1.249, 3.843, -5.366], [-1.308, 1.273, -5.364], [-3.824, 2.569, -4.519], [-1.274, 5.116, -4.514], [-1.284, 2.555, -4.512], [1.268, 5.105, -4.518], [1.275, 2.539, -4.522], [-0.0, 5.111, -3.588], [-2.556, 2.558, -3.586], [-2.554, 5.109, -3.592], [-0.003, 0.002, -3.597], [0.0, 2.553, -3.593], [0.0, 6.387, -2.71], [-2.555, 3.832, -2.71], [-2.555, 6.387, -2.71], [0.0, 1.278, -2.71], [0.0, 3.832, -2.71], [1.278, 3.832, -1.807], [-1.278, 1.278, -1.807], [-1.278, 3.832, -1.807], [-1.278, 6.387, -1.807], [-3.832, 3.832, -1.807], [1.278, 5.11, -0.903], [-1.278, 2.555, -0.903], [-1.278, 5.11, -0.903], [-3.832, 2.555, -0.903], [-3.832, 5.11, -0.903], [-2.555, 5.11, 0.0], [0.0, 0.0, 0.0], [0.0, 2.555, 0.0], [0.0, 5.11, 0.0], [-2.555, 2.555, 0.0], [-2.555, 6.387, 0.903], [0.0, 1.278, 0.903], [0.0, 3.832, 0.903], [0.0, 6.387, 0.903], [-2.555, 3.832, 0.903], [-1.278, 3.832, 1.807], [-1.278, 6.387, 1.807], [-3.832, 3.832, 1.807], [1.278, 3.832, 1.807], [-1.278, 1.278, 1.807], [-1.278, 5.11, 2.71], [-3.832, 2.555, 2.71], [-3.832, 5.11, 2.71], [1.278, 5.11, 2.71], [-1.278, 2.555, 2.71], [0.002, 2.553, 3.597], [0.0, 5.106, 3.586], [-2.556, 2.549, 3.597], [-2.556, 5.102, 3.593], [0.003, -0.001, 3.597], [-2.556, 6.379, 4.513], [0.005, 6.374, 4.515], [0.016, 1.274, 4.525], [-0.008, 3.837, 4.514], [-2.566, 3.831, 4.521], [-1.271, 6.35, 5.365], [1.267, 3.852, 5.368], [-1.257, 1.243, 5.386], [-1.296, 3.844, 5.388], [-3.826, 3.827, 5.42], [-1.27, 2.543, 6.303], [1.294, 5.104, 6.326], [-1.297, 5.103, 6.335], [-3.802, 2.571, 6.365], [1.256, 2.519, 6.391], [-2.542, 7.389, 7.082], [-2.501, 2.237, 7.104], [-2.562, 5.387, 7.111], [-0.046, 2.853, 7.129], [-0.031, 5.09, 7.372], [-2.546, 6.405, 8.1], [-2.376, 1.285, 8.143], [-0.181, 3.78, 8.168], [1.275, 3.973, 10.074], [-2.414, 2.567, 10.076], [0.14, 1.357, 10.793], [-1.266, 5.218, 10.955], [0.083, 1.377, 13.752], [-1.213, 5.213, 13.796], [-2.472, 2.651, 13.669], [1.342, 3.943, 13.684], [1.351, 3.936, 16.724], [-2.481, 2.656, 16.724], [-1.207, 5.212, 16.758], [0.073, 1.382, 16.699]]}, "structure_relaxed_in_r2scan": {"lattice_angstrom": [[2.555, 5.11, 0.0], [-5.11, 2.555, 0.0], [2.508, 0.484, 33.423]], "species": ["S", "S", "La", "La", "S", "S", "La", "La", "N", "N", "N", "B", "B", "B", "B", "B", "N", "N", "N", "N", "N", "B", "B", "B", "B", "B", "N", "N", "N", "N", "N", "B", "B", "B", "B", "B", "N", "N", "N", "N", "N", "B", "B", "B", "B", "B", "N", "N", "N", "N", "N", "B", "B", "B", "B", "B", "N", "N", "N", "N", "N", "B", "B", "B", "B", "B", "N", "N", "N", "N", "N", "B", "B", "B", "B", "B", "N", "N", "N", "N", "N", "B", "B", "B", "B", "B", "N", "N", "N", "N", "N", "B", "B", "B", "B", "B", "N", "N", "N", "La", "La", "S", "S", "La", "La", "S", "S", "La", "La", "S", "S"], "cartesian_positions_angstrom": [[-0.994, 3.627, -13.693], [-2.29, 7.42, -13.69], [0.28, 6.177, -13.799], [-3.569, 4.867, -13.733], [-2.231, 1.121, -11.002], [-3.59, 4.824, -10.802], [-0.973, 3.719, -10.037], [-2.304, 7.334, -9.909], [-1.32, 5.276, -8.179], [1.325, 4.92, -8.135], [-1.256, 2.548, -8.096], [0.023, 5.148, -7.397], [-2.248, 5.167, -7.134], [-2.442, 2.563, -7.225], [2.416, 5.07, -7.183], [-0.297, 2.552, -7.081], [-2.568, 3.877, -6.363], [0.002, 1.272, -6.331], [-2.54, 1.301, -6.333], [0.002, 3.824, -6.328], [-2.54, 6.385, -6.293], [-3.829, 3.852, -5.438], [-1.241, 6.403, -5.419], [1.269, 3.816, -5.419], [-1.26, 3.847, -5.404], [-1.302, 1.267, -5.407], [-3.817, 2.567, -4.525], [-1.265, 5.118, -4.515], [-1.274, 2.562, -4.515], [1.283, 5.104, -4.511], [1.278, 2.554, -4.509], [0.005, 5.108, -3.609], [-2.547, 2.559, -3.613], [-2.547, 5.11, -3.612], [0.012, 0.001, -3.618], [0.003, 2.553, -3.608], [0.0, 6.387, -2.71], [-2.555, 3.832, -2.71], [-2.555, 6.387, -2.71], [0.0, 1.278, -2.71], [0.0, 3.832, -2.71], [1.278, 3.832, -1.807], [-1.278, 1.278, -1.807], [-1.278, 3.832, -1.807], [-1.278, 6.387, -1.807], [-3.832, 3.832, -1.807], [1.278, 5.11, -0.903], [-1.278, 2.555, -0.903], [-1.278, 5.11, -0.903], [-3.832, 2.555, -0.903], [-3.832, 5.11, -0.903], [-2.555, 5.11, 0.0], [0.0, 0.0, 0.0], [0.0, 2.555, 0.0], [0.0, 5.11, 0.0], [-2.555, 2.555, 0.0], [-2.555, 6.387, 0.903], [0.0, 1.278, 0.903], [0.0, 3.832, 0.903], [0.0, 6.387, 0.903], [-2.555, 3.832, 0.903], [-1.278, 3.832, 1.807], [-1.278, 6.387, 1.807], [-3.832, 3.832, 1.807], [1.278, 3.832, 1.807], [-1.278, 1.278, 1.807], [-1.278, 5.11, 2.71], [-3.832, 2.555, 2.71], [-3.832, 5.11, 2.71], [1.278, 5.11, 2.71], [-1.278, 2.555, 2.71], [-0.0, 2.557, 3.612], [0.002, 5.11, 3.608], [-2.556, 2.56, 3.619], [-2.559, 5.104, 3.611], [0.002, -0.006, 3.609], [-2.558, 6.376, 4.511], [-0.002, 6.385, 4.514], [0.001, 1.271, 4.507], [-0.006, 3.84, 4.514], [-2.564, 3.84, 4.529], [-1.271, 6.36, 5.414], [1.267, 3.846, 5.401], [-1.263, 1.27, 5.414], [-1.289, 3.864, 5.421], [-3.853, 3.83, 5.437], [-1.269, 2.567, 6.295], [1.285, 5.111, 6.32], [-1.297, 5.119, 6.335], [-3.824, 2.556, 6.335], [1.236, 2.539, 6.359], [-2.554, 7.367, 7.077], [-2.511, 2.423, 7.186], [-2.561, 5.218, 7.225], [-0.051, 2.867, 7.133], [-0.032, 5.138, 7.397], [-2.546, 6.408, 8.094], [-2.361, 1.33, 8.137], [-0.163, 3.795, 8.179], [1.396, 4.134, 10.035], [-2.22, 2.807, 9.91], [0.289, 1.518, 10.807], [-1.114, 5.435, 11.007], [0.243, 1.531, 13.736], [-1.06, 5.384, 13.802], [-2.307, 2.816, 13.699], [1.486, 4.102, 13.701], [1.506, 4.086, 16.716], [-2.329, 2.824, 16.716], [-1.046, 5.377, 16.784], [0.22, 1.537, 16.642]]}}], "notes_on_the_results": {"notes": ["the search could add or remove atoms at the chemical potentials given, as if from a reservoir, and the interface energy includes what that gained; had the two crystals been their only source, with pure elements left over, the same cells would give 4.12 J/m², or less if those elements reacted in turn"]}, "run_times": ["structure search with the learned potential PET-MAD (111 atoms): 707 s on 16 vCPUs (AMD EPYC).", "r²SCAN relaxation in our DFT code (111 atoms): 210 s on 16 vCPUs (Intel Xeon).", "r²SCAN single point in our DFT code (111 atoms): 383 s on 16 vCPUs (Intel Xeon)."]}